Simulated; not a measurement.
{"formula": "Cu8GaGe2", "space_group": "Immm", "property": "optical response and colour of a metal", "method": {"name": "r²SCAN", "program": "dft", "known_error": "In our tests on 21 metals, its reflectance near 633 nm missed the measured one by 4 percentage points in the median, but by 19 to 28 in copper, TiN and AuAl₂, and in an earlier test by 38 in VN."}, "notes": ["The spectrum is that of independent particles, without local fields or spin–orbit coupling. The free electrons' damping isn't calculated, but taken as 0.1 eV. The transitions between bands are smeared by 0.1 eV, and their lifetimes, which would smooth peaks and dips, are left out.", "A reflectance is a flat surface's at normal incidence, and the colour is that of its mirror reflection in daylight. They and ε are means over polarisations. The film is free-standing and has that mean ε, and the sunlight is AM1.5G. The sphere is far smaller than the wavelength, and a value for a range is a mean over photon energy.", "r²SCAN puts the filled d bands of Cu too high, so any transitions from them begin too low, in a true metal by some tenths of an eV.", "The lowest plasmon is taken as the first energy at which ε₁ rises through zero with an ε₂ under 2, or under 5 if that zero is sharp. The strongest peak of energy loss can lie far higher. Over 8 eV ε₁ often grazes zero, so the plasmon can be many eV wide, and another zero could have counted. Its energy hasn't been tested against measurement."], "structure": {"cell": {"a": 3.901, "b": 6.276, "c": 11.563}, "sites": [["Cu", "4g", 0, 0.2776, 0], ["Cu", "4i", 0, 0, 0.1633], ["Cu", "8l", 0, 0.2292, 0.3457], ["Ga", "2b", 0, 0.5, 0.5], ["Ge", "4j", 0.5, 0, 0.3221]], "relaxed_in": "r²SCAN", "starting_structure": "a calculated one from the Alexandria database"}, "values": {"unscreened_plasma_energy_of_free_electrons_eV": 6.12, "least_unscreened_plasma_energy_over_polarisations_eV": 5.58, "polarisation_of_plasmon_and_onset": "along a", "lowest_plasmon_eV": 15.35, "interband_onset_eV": null, "reflectance_percent": {"450 nm": 46, "550 nm": 50, "633 nm": 70, "650 nm": 73}, "permittivity_at_633_nm": {"ε1": -9.8, "ε2": 8.2}, "interband_ε2": {"0.5 eV": 90, "0.75 eV": 64, "1 eV": 46, "1.25 eV": 26, "1.5 eV": 14, "2 eV": 7.5, "3 eV": 12, "5 eV": 7.2}, "plasmonic_quality_−ε1/ε2_at_633_nm": 1.2, "colour_CIELAB": {"L*": 78, "a*": 9, "b*": 8, "C*": 12}, "sunlight_absorbed_by_an_opaque_piece_percent": 29, "daylight_through_a_10_nm_film_percent": 40, "width_of_hyperbolic_range_eV": 0.0, "absorption_of_a_small_sphere_in_water_um2_per_um3": {"400 to 700 nm": 23, "700 to 1350 nm": 2.6}, "mean_interband_ε2_from_800_to_2500_nm": 45}, "ground_state": {"method": "r²SCAN", "program": "dft", "energy_above_hull_meV_per_atom": 57, "magnetic_order": "none"}, "notes_on_the_results": {"notes": ["The free electrons' plasma energy is 6.12 eV (6.8 along a, 5.9 along b and 5.6 along c). The plasmon is given for light polarised along a, where the crystal conducts best. That polarisation's ε₁ first rises through zero at 2.46 eV, but with an ε₂ of 7.8 that is too damped to count as a plasmon. The lowest zero that is sharp, or has little loss, is the plasmon at 15.35 eV.", "Up to 8 eV, the mean ε₂ of the transitions between bands has a local peak of 12 at 3.2 eV. For light polarised along a, the ε₂ of the transitions between bands is already over 1 at 0.3 eV, the lowest energy that is looked at, so no onset is given. A clear window, in which it stays under 1 just above the plasmon, is looked for only where the plasmon lies under 5 eV.", "At 633 nm, depending on the polarisation, it reflects 72% along a, 71% along b and 68% along c, a contrast of 3 points by the unrounded values.", "Between 0.5 and 5 eV, a small sphere of it in water absorbs with its most prominent peak at 2.12 eV, where its cross-section for each volume is 28 μm² per μm³ and ε is −4.4 + 6.1i for the polarisation that absorbs most. By 5 eV that cross-section has risen further, to 72. The sphere's plasmon needs ε₁ near −3.5 and a small ε₂.", "From 2.47 eV to 3.25 eV, ε₁ is negative for one polarisation and positive for another, and that is the widest of several such stretches. But to count as hyperbolic it has to be larger in size than ε₂ in both, and no such range is 0.05 eV wide. Within that stretch it comes nearest at 2.70 eV, where ε is 3.2 + 10i along a, −1.6 + 13i along b and −3.0 + 9.6i along c."]}, "run_times": {"this_property": ["r²SCAN single point with independent-particle optics (11 atoms, 480 k-points, 240-point k-mesh for the optics, 144 bands, k·p interpolation between the k-points): 3.4 min on 4 vCPUs (Intel Xeon)."]}}